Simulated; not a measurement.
{"formula": "ZrCo2Ge2", "space_group": "I4/mmm", "property": "orbital make-up of the electronic states", "method": {"name": "r²SCAN, with Löwdin's projections of the states", "program": "our DFT code", "known_error": "In our tests on 61 crystals, our DFT code and VASP agreed within 0.05 eV on a centre and 1 point on a share nine times in ten, but another choice of orbitals often changes a share by 10 to 60% of itself, and typically moves a centre by 0.1 eV, or by 0.3 for an early metal's d and 0.7 for a metal's p."}, "notes": ["Our DFT code projects the states on free atoms' orbitals, made orthogonal by Löwdin's method, and our own script averages over energy, so counts and shares are approximate.", "A shell's centre is the mean energy of the middle 80% of its filled states, over all its element's atoms, and its marks are the means around their 10% and 90% points. Its count includes its share of the bonds, so a formally empty shell has one too.", "Energies are from the Fermi level, and states are counted down to −12 eV, or −17 for Zr 4d, Ge 4s and Ge 4p. A shell may have gaps between its marks, so its centre is a mean and needn't be a level. Weight in a distant band can pull a mark far out, and the centre too.", "Densities of states are of both spins, and are converged to about 5%, except beside narrow peaks and in dips. Those at the Fermi level are averaged over about 0.1 eV, so beside a steep edge they take in its tail.", "The rest of the states lies in shells that aren't named, such as most elements' outer s, or in no orbital, as between the atoms. Most metals' empty p shells aren't projected on, so their neighbours' counts and shares take in part of that weight.", "The remaining notes are on the crystal's structure and ground state.", "r²SCAN puts the magnetic metals Cr, Fe and Co too low in energy beside many of their compounds, so one that has been made can seem unstable, most of all where that element is among its competing phases.", "r²SCAN can give a metal moments that are too large, or that the real one lacks, and can choose the wrong order."], "caution": "The crystal's structure or ground state is in some doubt; see the notes after the results.", "structure": {"cell": {"a": 3.853, "c": 9.811}, "sites": [["Zr", "2a", 0, 0, 0], ["Co", "4d", 0, 0.5, 0.25], ["Ge", "4e", 0, 0, 0.3758]], "relaxed_in": "r²SCAN", "starting_structure": "a calculated one from the Open Quantum Materials Database"}, "values": {"filled_shells": {"Zr 4d": {"electrons_per_atom": 3.0, "centre_eV": -2.49, "lower_mark_eV": -7.0, "upper_mark_eV": -0.4}, "Co 3d": {"electrons_per_atom": 8.0, "centre_eV": -1.97, "lower_mark_eV": -3.9, "upper_mark_eV": -0.7}, "Ge 4s": {"electrons_per_atom": 1.3, "centre_eV": -9.81, "lower_mark_eV": -11.6, "upper_mark_eV": -5.6}, "Ge 4p": {"electrons_per_atom": 3.1, "centre_eV": -4.06, "lower_mark_eV": -7.0, "upper_mark_eV": -1.8}}, "states_at_the_fermi_level_per_eV_per_atom": 0.48, "mean_states_per_eV_per_atom_in_ranges_from_the_fermi_level": {"−1.5 to 0 eV": 1.13, "−0.3 to 0 eV": 0.6, "0 to 0.3 eV": 0.43, "0 to 1.5 eV": 0.53}, "shares_at_the_fermi_level_percent": {"Co 3d": 56, "Zr 4d": 28, "Ge 4p": 10, "Ge 4s": 1, "the rest": 5}, "states_at_the_fermi_level_per_eV_per_atom_of_its_element": {"Zr 4d": 0.68, "Co 3d": 0.67, "Ge 4s": 0.018, "Ge 4p": 0.12}}, "ground_state": {"method": "r²SCAN", "program": "our DFT code", "energy_above_hull_meV_per_atom": 47, "magnetic_order": "antiferromagnetic", "kind_of_order_is_decided_in_this_method": false}, "notes_on_the_results": {"notes": ["Within 1.5 eV of the Fermi level the density of states, per eV and atom and averaged over about 0.1 eV, is highest (1.91) at −1.45 eV. It stays above half of that from −1.68 to −0.63 eV, which reaches beyond those 1.5 eV. Within 1.5 eV of the Fermi level it is lowest (0.23) at the upper end of that range.", "The remaining notes are on the crystal's structure and ground state.", "The magnetic order is undecided, since the lowest states are too close to rank with confidence.", "In its magnetic order, a distortion strains the crystal by up to 1.2%, which is averaged out in the structure that is given."]}, "run_times": {"this_property": ["Our DFT code, r²SCAN single point with density of states (10 atoms, 448 k-points, 2,352-point k-mesh for the density of states, spin-polarised): 64 s on 16 vCPUs (AMD EPYC)."]}}